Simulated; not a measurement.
{"formula": "NaGdF4", "space_group": "I4_1/amd", "property": "refractive index and optical absorption", "method": {"name": "r²SCAN by independent particles, moved to HSE06's gap, without excitons, local fields, phonons or spin–orbit coupling", "program": "dft", "known_error": "We have no test on magnets, and in our tests on 54 other crystals with direct gaps over 1.2 eV, it missed the refractive index measured below the gap by 3% on average."}, "notes": ["In a magnet one shift for all transitions is crude, and those within an ion's own shell, which colour many such crystals, are missing. r²SCAN misplaces the f levels of Gd, so the transitions from or to them are unreliable.", "The onsets rest on HSE06's gap, which is too narrow in such halides, and leave out excitons, which lower a real edge and so take back part of that error. In our tests on five, that gap lay from 1.5 eV under the measured edge of absorption to 0.3 above it.", "The remaining notes are on the crystal's structure and ground state.", "The gap of a halide in r²SCAN is typically 25 to 35% too narrow, by our tests.", "r²SCAN can choose the wrong magnetic order, or give one to a crystal that really has none."], "caution": "The crystal's structure or ground state is in some doubt; see the notes after the results.", "values": {"refractive_index_at_long_wavelengths": 1.47, "electronic_permittivity": 2.16, "refractive_index_at_589_nm": 1.48, "refractive_index_at_589_nm_by_polarisation": {"across c": 1.47, "along c": 1.48}, "birefringence_at_long_wavelengths": 0.007, "birefringence_at_589_nm": 0.007, "abbe_number": 110, "onset_of_direct_absorption_at_1_per_μm_eV": 9.22, "onset_above_band_gap_eV": 0.2, "onset_of_direct_absorption_at_10_per_μm_eV": 9.45, "direct_absorption_at_589_nm_per_μm": 0, "efficiency_of_an_ideal_solar_cell_0.5_μm_thick_by_direct_absorption_percent": 0.0}, "measured": ["Measured on NaGdF4 (hexagonal, P-6): refractive index 1.507 (along c).", "Measured on NaGdF4 (hexagonal, P-6): refractive index 1.483 (in the basal plane)."], "structure": {"origin_choice": 2, "cell": {"a": 5.468, "c": 10.881}, "sites": [["Na", "4a", 0, 0.75, 0.125], ["Gd", "4b", 0, 0.25, 0.375], ["F", "16f", 0.2645, 0, 0]], "relaxed_in": "r²SCAN", "starting_structure": "a calculated one from the Open Quantum Materials Database"}, "ground_state": {"method": "r²SCAN", "program": "dft", "energy_above_hull_meV_per_atom": 25, "magnetic_order": "ferromagnetic", "kind_of_order_is_decided_in_this_method": false}, "notes_on_the_results": {"notes": ["Every transition is moved up by 2.53 eV, which makes the least direct gap 9.02 eV, as in HSE06. That is also its band gap.", "The transition across r²SCAN's least direct gap, at Γ, is forbidden or nearly so: its Kane energy 2|p|²/m is under 0.01 eV. The first transition at that point whose mean Kane energy is 1 eV or more lies 1.04 eV higher.", "The polarisations' onsets lie close together: their spread, from where one reaches 1 per μm to where all do, is 0.07 eV.", "Up to 16 eV, the mean ε₂, smoothed by 0.1 eV, has peaks of 0.43 at 9.7 eV, 1.5 at 11.1 eV, 2.8 at 12.8 eV and 2.8 at 14.6 eV.", "The remaining notes are on the crystal's structure and ground state.", "The crystal lies 25 meV per atom above another structure of this formula, one from the Materials Project in space group P1.", "The magnetic order is undecided, since the lowest states are too close to rank with confidence.", "The gap depends on the order: in r²SCAN and on the same k-points, another state, with opposed spins and no net moment, has a gap that is 0.18 eV wider."]}, "run_times": {"this_property": ["HSE06 single point with band energies (12 atoms, 32 k-points, bands at 2 k-points, spin-polarised): 15 s on 16 vCPUs (AMD EPYC).", "r²SCAN single point with independent-particle optics (12 atoms, 245 k-points, 125 bands, k·p interpolation between the k-points, spin-polarised): 1.9 min on 4 vCPUs (Intel Xeon).", "r²SCAN single point with independent-particle optics (12 atoms, 245 k-points, 1 k-point for the optics, 49 empty bands, spin-polarised): 67 s on 4 vCPUs (Intel Xeon).", "Together these used 16 vCPU-minutes."]}}